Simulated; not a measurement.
{"formula": "La3Au2Ga9", "space_group": "Immm", "property": "plasma frequency and Fermi velocity", "method": {"name": "r²SCAN", "program": "The DFT code and BoltzTraP2 26.3.1", "known_error": "In our tests on 28 metals, its plasma frequencies missed the measured ones by 13% in the median and were mostly too high, most of all in the magnets Fe and FeSn, at 1.7 and 2.6 times the measured."}, "notes": ["BoltzTraP2 interpolated the bands from 5940 irreducible k-points. The sums over the Fermi surface are at 300 K, without spin–orbit coupling. The plasma frequency is Drude's, unscreened. All electrons are taken to have one mean free path λ, which isn't calculated. Correlations that make electrons heavier are left out."], "structure": {"cell": {"a": 4.383, "b": 10.158, "c": 12.896}, "sites": [["La", "2a", 0, 0, 0], ["La", "4i", 0, 0, 0.3214], ["Au", "4h", 0, 0.2269, 0.5], ["Ga", "2d", 0.5, 0, 0.5], ["Ga", "8l", 0, 0.2703, 0.1381], ["Ga", "8l", 0, 0.3727, 0.3313]], "relaxed_in": "r²SCAN", "starting_structure": "a calculated one from the Alexandria database"}, "values": {"plasma_frequency_eV": 3.83, "rms_fermi_velocity_1e5_m_per_s": 5.51, "resistivity_times_mean_free_path_1e-16_ohm_m2": 20.6, "lowest_plasma_frequency_eV": 3.29, "highest_plasma_frequency_eV": 4.12, "resistivity_times_mean_free_path_along_best_axis_1e-16_ohm_m2": 17.9, "resistivity_times_mean_free_path_along_worst_axis_1e-16_ohm_m2": 27.8}, "ground_state": {"method": "r²SCAN", "program": "dft", "energy_above_hull_meV_per_atom": 82, "magnetic_order": "none"}, "notes_on_the_results": {"notes": ["The plasma frequency is 4.12 eV along b, 4.03 along a and 3.29 along c, with a root mean square of 3.83. On their own k-mesh, these sums have 0.38 states per eV and atom at the Fermi level.", "The resistivity times λ is 17.9 × 10⁻¹⁶ Ω m² along b, 18.6 along a and 27.8 along c, with a harmonic mean of 20.6."]}, "run_times": {"this_property": ["r²SCAN single point with band energies, 15 runs (14 atoms, 160 k-points): from 18 s (bands at 350 k-points) to 2.1 min (bands at 1,118 k-points) on 16 vCPUs, summing to 14 min.", "BoltzTraP2, band interpolation and Boltzmann transport, 5 runs (14 atoms): from 5 s (5 bands, 54 irreducible k-points) to 54 s (6 bands, 2,236 irreducible k-points) on 4 vCPUs (AMD EPYC), summing to 91 s.", "BoltzTraP2, band interpolation and Boltzmann transport (14 atoms, 6 bands, 5,940 irreducible k-points): 1.7 min on 32 vCPUs (Intel Xeon).", "Together these used 4.8 vCPU-hours."]}}